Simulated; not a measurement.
{"formula": "SrY2Se3", "space_group": "Immm", "property": "optical response and colour of a metal", "method": {"name": "r²SCAN+rVV10", "program": "dft", "known_error": "In our tests on 21 metals, its reflectance near 633 nm missed the measured one by 4 percentage points in the median, but by 19 to 28 in copper, TiN and AuAl₂, and in an earlier test by 38 in VN."}, "notes": ["The spectrum is that of independent particles, without local fields or spin–orbit coupling. The free electrons' damping isn't calculated, but taken as 0.1 eV. The transitions between bands are smeared by 0.1 eV, and their lifetimes, which would smooth peaks and dips, are left out.", "A reflectance is a flat surface's at normal incidence, and the colour is that of its mirror reflection in daylight. They and ε are means over polarisations. The film is free-standing and has that mean ε, and the sunlight is AM1.5G. The sphere is far smaller than the wavelength, and a value for a range is a mean over photon energy. The dip is the lowest clear local minimum from 390 to 750 nm, and its place is only rough.", "The lowest plasmon is taken as the first energy at which ε₁ rises through zero with an ε₂ under 2, or under 5 if that zero is sharp. The strongest peak of energy loss can lie far higher."], "caution": "The crystal's structure or ground state is in some doubt; see the notes after the results.", "structure": {"cell": {"a": 4.141, "b": 5.897, "c": 12.478}, "sites": [["Sr", "2a", 0, 0, 0], ["Y", "4i", 0, 0, 0.3386], ["Se", "2d", 0.5, 0, 0.5], ["Se", "4j", 0.5, 0, 0.1768]], "relaxed_in": "r²SCAN+rVV10", "starting_structure": "a calculated one from the Alexandria database"}, "values": {"unscreened_plasma_energy_of_free_electrons_eV": 4.77, "least_unscreened_plasma_energy_over_polarisations_eV": 4.21, "polarisation_of_plasmon_and_onset": "along a", "lowest_plasmon_eV": 2.24, "interband_onset_eV": null, "width_of_clear_window_above_plasmon_eV": 0.44, "reflectance_percent": {"450 nm": 7, "550 nm": 17, "633 nm": 49, "650 nm": 55}, "permittivity_at_633_nm": {"ε1": -1.7, "ε2": 1.4}, "dip_in_reflectance": {"wavelength_nm": 490, "reflectance_percent": 6}, "interband_ε2": {"0.5 eV": 5.0, "0.75 eV": 19, "1 eV": 6.6, "1.25 eV": 2.7, "1.5 eV": 1.6, "2 eV": 1.1, "3 eV": 0.92, "5 eV": 6.8}, "plasmonic_quality_−ε1/ε2_at_633_nm": 1.2, "colour_CIELAB": {"L*": 54, "a*": 31, "b*": 38, "C*": 50}, "sunlight_absorbed_by_an_opaque_piece_percent": 44, "daylight_through_a_10_nm_film_percent": 87, "width_of_hyperbolic_range_eV": 0.0, "absorption_of_a_small_sphere_in_water_um2_per_um3": {"400 to 700 nm": 27, "700 to 1350 nm": 23}, "mean_interband_ε2_from_800_to_2500_nm": 7.0}, "ground_state": {"method": "r²SCAN+rVV10", "program": "dft", "energy_above_hull_meV_per_atom": 42, "magnetic_order": "none"}, "notes_on_the_results": {"notes": ["The free electrons' plasma energy is 4.77 eV (5.2 along a, 4.9 along b and 4.2 along c). The plasmon is given for light polarised along a, where the crystal conducts best. With the transitions between bands, the lowest plasmon lies at 2.24 eV, where that polarisation's ε₁ rises through zero and ε₂, with the free electrons' part, is 0.95. By axis, the lowest plasmons are: 2.24 eV along a, 2.00 eV along b and 2.33 eV (a zero at 0.66 eV is too damped) along c.", "Up to 8 eV, the mean ε₂ of the transitions between bands has a local peak of 21 at 0.8 eV. For light polarised along a, the ε₂ of the transitions between bands is already over 1 at 0.3 eV, the lowest energy that is looked at, so no onset is given. But it falls under 1 higher up. Counting only energies below 5 eV, it stays there longest from 1.38 eV, and that stretch ends at 2.69 eV. It stays under 1 from the plasmon up to 2.69 eV, which is a clear window of 0.44 eV.", "At 633 nm, by axis, ε is −2.0 + 1.1i along a, −0.31 + 1.3i along b and −2.8 + 1.8i along c. Depending on the polarisation, it reflects 63% along a, 24% along b and 61% along c, a contrast of 39 points.", "Between 0.5 and 5 eV, a small sphere of it in water absorbs with its most prominent peak at 1.81 eV, where its cross-section for each volume is 93 μm² per μm³ and ε is −3.4 + 1.2i for the polarisation that absorbs most. The sphere's plasmon needs ε₁ near −3.5 and a small ε₂.", "From 2.01 eV to 2.32 eV, ε₁ is negative for one polarisation and positive for another, and that is the widest of several such stretches. But to count as hyperbolic it has to be larger in size than ε₂ in both, and no such range is 0.05 eV wide. Within that stretch it comes nearest at 2.18 eV, where ε is −0.40 + 0.95i along a, 1.0 + 1.5i along b and −0.94 + 1.4i along c.", "The remaining notes are on the crystal's structure and ground state.", "Another structure of this formula, one from OQMD in space group P-3m1, lies 34 meV per atom below the crystal."]}, "run_times": {"this_property": ["r²SCAN+rVV10 single point with independent-particle optics (6 atoms, 432 k-points, 100 bands, k·p interpolation between the k-points): 81 s on 4 vCPUs (AMD EPYC)."]}}